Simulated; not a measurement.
{"formula": "Mo2Pt9Zn", "space_group": "P4/mmm", "property": "orbital make-up of the electronic states", "method": {"name": "r²SCAN, with Löwdin's projections of the states", "program": "our DFT code", "known_error": "In our tests on 61 crystals, our DFT code and VASP agreed within 0.05 eV on a centre and 1 point on a share nine times in ten, but another choice of orbitals often changes a share by 10 to 60% of itself, and typically moves a centre by 0.1 eV, or by 0.3 for an early metal's d and 0.7 for a metal's p."}, "notes": ["Our DFT code projects the states on free atoms' orbitals, made orthogonal by Löwdin's method, and our own script averages over energy, so counts and shares are approximate.", "A shell's centre is the mean energy of the middle 80% of its filled states, over all its element's atoms, and its marks are the means around their 10% and 90% points. Its count includes its share of the bonds, so a formally empty shell has one too.", "In our tests against measurement (in arXiv:1505.05245 and arXiv:2007.11150), r²SCAN put the d states of Zn and Cd 1.6 to 3.2 eV too high.", "Energies are from the Fermi level, and states are counted down to −12 eV, or −17 for Mo 4d and Zn 3d. A shell may have gaps between its marks, so its centre is a mean and needn't be a level. Weight in a distant band can pull a mark far out, and the centre too.", "Densities of states are of both spins, and are converged to about 5%, except beside narrow peaks and in dips. Those at the Fermi level are averaged over about 0.1 eV, so beside a steep edge they take in its tail.", "The rest of the states lies in shells that aren't named, such as most elements' outer s, or in no orbital, as between the atoms. Most metals' empty p shells aren't projected on, so their neighbours' counts and shares take in part of that weight.", "These states are calculated without spin–orbit coupling, which would split Pt 5d.", "The remaining notes are on the crystal's structure and ground state.", "r²SCAN can give a metal moments that are too large, or that the real one lacks, and can choose the wrong order."], "caution": "The crystal's structure or ground state is in some doubt; see the notes after the results.", "values": {"filled_shells": {"Mo 4d": {"electrons_per_atom": 5.1, "centre_eV": -3.49, "lower_mark_eV": -6.7, "upper_mark_eV": -0.4}, "Pt 5d": {"electrons_per_atom": 8.9, "centre_eV": -3.9, "lower_mark_eV": -6.5, "upper_mark_eV": -1.3}, "Zn 3d": {"electrons_per_atom": 10.0, "centre_eV": -7.39, "lower_mark_eV": -7.7, "upper_mark_eV": -6.2}}, "states_at_the_fermi_level_per_eV_per_atom": 0.73, "mean_states_per_eV_per_atom_in_ranges_from_the_fermi_level": {"−1.5 to 0 eV": 0.73, "−0.3 to 0 eV": 0.7, "0 to 0.3 eV": 0.72, "0 to 1.5 eV": 0.82}, "shares_at_the_fermi_level_percent": {"Pt 5d": 60, "Mo 4d": 35, "the rest": 5}, "states_at_the_fermi_level_per_eV_per_atom_of_its_element": {"Mo 4d": 1.53, "Pt 5d": 0.58, "Zn 3d": 0.005}}, "structure": {"cell": {"a": 3.927, "c": 11.794}, "sites": [["Mo", "2g", 0, 0, 0.327], ["Pt", "1c", 0.5, 0.5, 0], ["Pt", "2e", 0, 0.5, 0.5], ["Pt", "2h", 0.5, 0.5, 0.3341], ["Pt", "4i", 0, 0.5, 0.1683], ["Zn", "1a", 0, 0, 0]], "relaxed_in": "r²SCAN", "starting_structure": "a calculated one from the Alexandria database"}, "ground_state": {"method": "r²SCAN", "program": "our DFT code", "energy_above_hull_meV_per_atom": 58, "magnetic_order": "ferromagnetic", "kind_of_order_is_decided_in_this_method": false}, "notes_on_the_results": {"notes": ["Within 1.5 eV of the Fermi level the density of states, per eV and atom and averaged over about 0.1 eV, is highest (1.03) at +0.65 eV. Within 1.5 eV of the Fermi level it is lowest (0.59) at the upper end of that range.", "The remaining notes are on the crystal's structure and ground state.", "The magnetic order is undecided, since the lowest states are too close to rank with confidence."]}, "run_times": {"this_property": ["Our DFT code, r²SCAN single point with density of states (12 atoms, 243 k-points, 1,734-point k-mesh for the density of states, spin-polarised): 83 s on 16 vCPUs (Intel Xeon)."]}}